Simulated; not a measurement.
{"reaction": "Y(EtCp)3 + H2O → Y(EtCp)2(OH) + EtCpH", "what": "Exchange of EtCp in tris(ethylcyclopentadienyl)yttrium with H2O, in the gas", "ligands": {"EtCp": "ethylcyclopentadienyl", "OH": "hydroxo"}, "about": "Each species is calculated as one uncharged molecule in vacuum, in its lowest form found, whatever its form in a real solid, liquid or vapour. Molecules are chosen to fill series, and some have never been made.", "series": ["Exchange of X in YX3 with H2O, in the gas", "Exchange of EtCp in Y(EtCp)3 with a co-reactant, in the gas"], "method": {"program": "The DFT code, in Gaussian basis sets, with all electrons and scalar relativity (X2C).", "structures": "Shapes, conformers and spins were searched with the learned potential OrbMol-v2. The lowest few of each spin were then relaxed in PBE0-D3(BJ), which also gave the harmonic vibrations. That used x2c-TZVPPall on C and H, and the energies' basis on other atoms.", "energies": "Single points on those structures, each with a search for lower electronic states, in x2c-TZVPPall (quadruple zeta from K on) with added diffuse functions, and with no counterpoise correction. Open shells are unrestricted, and so is a singlet where that lowers it. Each species has the spin that is lowest in ωB97M-V, which is the main method. ωB97M(2) is a double hybrid.", "thermal_terms": "An ideal gas at 1 bar, of rigid rotors with PBE0-D3(BJ)'s unscaled harmonic vibrations. The entropy of modes under about 100 cm⁻¹ is damped by Grimme's formula. Only one conformer counts, so entropies and free energies of floppy molecules are rough. All the methods share these terms, and the spin–orbit shift.", "charges_and_bond_orders": "Intrinsic charges and spin populations come from the DFT code's own form of intrinsic atomic orbitals, and bond orders are Wiberg–Mayer indices in similar orbitals.", "spin_orbit_coupling": "Its shift is that of self-consistent two-component PBE0, in a triple-zeta basis with spin–orbit core potentials on heavy atoms. A light degenerate radical has its first-order lowering instead, and a free F, Cl or Br atom has its hydride's shift plus that lowering (an atom's from the DFT code's built-in PBE atom)."}, "check_against_measurements": "This reaction counts as unchecked, as the check had too few cases like it. On 30 measured exchange enthalpies (nearly all the mean, per ligand, of replacing all of a centre's halides, methyls or hydrides with HF or water), ωB97M-V is off by a mean of 5 kJ/mol (11%), and passes the marks that were set beforehand.", "check_of_the_search": "Of 139 random reactions that were searched again, with 2.5 times the effort and other random starts, 0 of 263 species and 2 of 32 saddles came out over 4 kJ/mol lower. The largest fall in a barrier was 41 kJ/mol (13%). The reaction enthalpies moved by a mean of 0.1 kJ/mol (0.04%). That leaves out 1 whose repeat hadn't ended.", "products_less_reactants": {"enthalpy_at_298_K_kJ_per_mol": {"ωB97M-V": 17.2, "PBE0-D3(BJ)": 18.0, "r²SCAN-D4": 9.1, "ωB97M(2)": 21.2}, "agreement": "The 4 values agree on its sign. They span 12 kJ/mol, or 70% of ωB97M-V's.", "its_parts_kJ_per_mol": {"ωB97M-V electronic energy": 22.2, "spin–orbit shift": 0.0, "PBE0-D3(BJ) zero-point energy": -2.3, "heating to 298 K": -2.6}, "PBE0-D3(BJ)_entropy_at_298_K_J_per_mol_K": 55, "ωB97M-V_Gibbs_energy_at_1_bar_kJ_per_mol": {"298 K": 1, "500 K": -11, "700 K": -22}, "D3(BJ)_dispersion's_part_of_PBE0's_value_kJ_per_mol": 23.4}, "barrier": {"path": "One step, in the reactant's spin, in which one molecule of the co-reactant binds to the centre, and passes a hydrogen to the leaving ligand's donor atom. No other mechanism was searched, and one may be faster. Any complex of the two reactants isn't calculated here. Where a Lewis acid meets a base such as NH3 or H2O, the barrier from their complex can be higher by 100 kJ/mol or more.", "search": "It's the lowest found in 48 tries with the learned potential OrbMol-v2, refined in PBE0-D3(BJ). Only the potential's own saddle, which lies close by, was followed downhill to both sides.", "check_against_measurements": "This kind of step is unchecked, as the check had no such case. A check on 9 measured activation energies (of β-hydride elimination from alkyls of B, Al and Ga, and of the decay of SiH4, Si2H6 and GeH4) missed its marks, as only 5 gave a saddle in PBE0. With ωB97M-V added for such saddles, 9 of the same cases give one, and ωB97M-V is off by a mean of 10 kJ/mol (6.3%), and most on Si2H6, whose saddle lies under its products. Its changes between like molecules are 83% off, and too few are clear for a verdict.", "notes": ["In enthalpy the saddle lies below the separate products, so parting those takes more than this barrier."], "from_the_separate_reactants_to_the_saddle_without_tunnelling": {"enthalpy_at_298_K_kJ_per_mol": {"ωB97M-V": 6.3, "PBE0-D3(BJ)": -2.0, "r²SCAN-D4": -16.5, "ωB97M(2)": 10.3}, "agreement": "The 4 values disagree on its sign. They span 27 kJ/mol, or 426% of ωB97M-V's.", "its_parts_kJ_per_mol": {"ωB97M-V electronic energy": 17.9, "spin–orbit shift": 0.0, "PBE0-D3(BJ) zero-point energy": -6.2, "heating to 298 K": -5.3}, "PBE0-D3(BJ)_entropy_at_298_K_J_per_mol_K": -161, "ωB97M-V_Gibbs_energy_at_1_bar_kJ_per_mol": {"298 K": 54, "500 K": 88, "700 K": 120}, "D3(BJ)_dispersion's_part_of_PBE0's_value_kJ_per_mol": -12.2}, "saddle_in_PBE0-D3(BJ)": {"imaginary_wavenumber_cm⁻¹": 1026, "breaking": [{"bond": "O–H", "length_Å": 1.345, "order": 0.32}, {"bond": "Y–C", "length_Å": 3.659, "order": 0.0}], "forming": [{"bond": "C–H", "length_Å": 1.318, "order": 0.46}, {"bond": "Y–O", "length_Å": 2.202, "order": 0.55}], "moving_hydrogen's_intrinsic_charge_e": 0.3, "centre's_intrinsic_charge_e": 1.28, "atoms_Å": "Y 0.000 0.000 0.000; C 1.424 -1.117 -1.893; C 1.890 0.218 -1.870; C 3.262 0.686 -1.489; C 4.176 -0.414 -0.982; C 0.824 1.031 -2.305; C -0.283 0.207 -2.613; C 0.094 -1.124 -2.367; H 2.000 -1.990 -1.624; H 3.185 1.463 -0.722; H 3.719 1.169 -2.360; H 5.160 -0.014 -0.733; H 3.763 -0.870 -0.081; H 4.315 -1.195 -1.733; H 0.858 2.104 -2.424; H -1.238 0.539 -2.996; H -0.523 -1.997 -2.513; C -1.222 -2.284 0.418; C -0.744 -1.915 1.696; C 0.270 -2.646 2.520; C 1.398 -3.280 1.720; C -1.453 -0.761 2.087; C -2.369 -0.426 1.067; C -2.230 -1.372 0.035; H -0.891 -3.133 -0.161; H 0.681 -1.963 3.270; H -0.241 -3.427 3.095; H 2.094 -3.808 2.375; H 1.014 -4.002 0.998; H 1.964 -2.526 1.167; H -1.308 -0.220 3.010; H -3.060 0.404 1.081; H -2.793 -1.399 -0.886; C 1.449 2.854 1.773; C 0.328 2.698 2.683; C 0.435 2.593 4.167; C 1.218 1.371 4.640; C -0.806 2.548 1.927; C -0.463 2.688 0.537; C 0.889 2.961 0.451; H 2.386 3.320 2.055; H 0.916 3.493 4.564; H -0.571 2.569 4.594; H 2.233 1.375 4.239; H 0.730 0.448 4.317; H 1.289 1.346 5.729; H -1.796 2.347 2.312; H -1.164 2.701 -0.292; H 1.451 3.155 -0.449; O 1.707 0.252 1.368; H 1.709 1.569 1.636; H 1.774 -0.203 2.207"}}, "rates": {"method": "Transition-state theory for this one path, with no tunnelling or recrossing, for a free precursor molecule in 100 Pa of the co-reactant. It's capped where the step or its reverse would outrun the collisions of hard spheres 5 Å across. Where the two bind by over about 90 kJ/mol, most of the precursor can be held as their complex, and reacts more slowly than this. It's the forward rate alone, in the high-pressure limit, so a small molecule at a reactor's pressure can be far slower, and a surface far faster. The rates aren't checked against measurements, and an error of 10 kJ/mol changes one 8-fold at 300 °C. The methods share their entropies, whose error can be tenfold too, and isn't in the spread.", "200 °C": {"log10_of_the_rate_per_s": {"ωB97M-V": 0.8, "PBE0-D3(BJ)": 1.7, "r²SCAN-D4": 3.3, "ωB97M(2)": 0.4}, "spread_across_methods_in_powers_of_ten": 3.0, "in_ωB97M-V": {"set_by": "the saddle", "ΔH_kJ_per_mol": 7, "log10_of_the_prefactor_of_exp(−ΔH/RT)_per_s": 1.5}}, "300 °C": {"log10_of_the_rate_per_s": {"ωB97M-V": 1.0, "PBE0-D3(BJ)": 1.7, "r²SCAN-D4": 3.1, "ωB97M(2)": 0.6}, "spread_across_methods_in_powers_of_ten": 2.5, "in_ωB97M-V": {"set_by": "the saddle", "ΔH_kJ_per_mol": 8, "log10_of_the_prefactor_of_exp(−ΔH/RT)_per_s": 1.7}}, "400 °C": {"log10_of_the_rate_per_s": {"ωB97M-V": 1.1, "PBE0-D3(BJ)": 1.8, "r²SCAN-D4": 2.9, "ωB97M(2)": 0.8}, "spread_across_methods_in_powers_of_ten": 2.1, "in_ωB97M-V": {"set_by": "the saddle", "ΔH_kJ_per_mol": 9, "log10_of_the_prefactor_of_exp(−ΔH/RT)_per_s": 1.8}}}, "species": [{"species": "Y(EtCp)3", "name": "tris(ethylcyclopentadienyl)yttrium", "formula": "C21H27Y", "spin": "singlet", "starts_relaxed": {"by the learned potential": 52, "by DFT, until clearly higher": 2}, "in_PBE0-D3(BJ)": {"bonds_to_the_centre": [{"ligand": "EtCp", "count": 3, "binds": "by 5 of its 5 possible donor atoms", "distances_Å": {"Y–C": [2.646, 2.65, 2.668, 2.693, 2.713]}, "sum_of_those_bonds'_orders": 0.98, "ligand's_intrinsic_charge_e": -0.42}], "angles_degrees": {"EtCp–Y–EtCp": [120]}, "centre's_charge_e": {"intrinsic": 1.24, "Bader": 1.94}, "dipole_moment_D": 0.98, "highest_filled_level_eV": -5.44, "orbital_gap_eV": 4.29, "zero_point_energy_kJ_per_mol": 1104.5, "entropy_at_298_K_J_per_mol_K": 660, "strongest_harmonic_infrared_bands_[cm⁻¹,km/mol]": [[786, 231], [790, 169], [863, 114], [3046, 94], [3127, 129]], "atoms_Å": "Y 0.000 0.000 0.000; C 1.464 -0.799 -2.139; C 2.374 -0.684 -1.071; C 3.215 -1.782 -0.498; C 4.399 -2.132 -1.393; C 2.450 0.691 -0.736; C 1.586 1.406 -1.584; C 0.960 0.478 -2.443; H 1.186 -1.720 -2.629; H 2.609 -2.680 -0.338; H 3.586 -1.482 0.486; H 5.006 -2.927 -0.955; H 4.057 -2.465 -2.374; H 5.037 -1.259 -1.545; H 3.086 1.110 0.030; H 1.427 2.473 -1.581; H 0.248 0.712 -3.222; C -0.563 -2.542 -0.520; C -0.926 -2.388 0.840; C -0.324 -3.116 2.001; C -0.934 -4.501 2.193; C -2.050 -1.540 0.875; C -2.360 -1.147 -0.439; C -1.446 -1.783 -1.308; H 0.246 -3.158 -0.882; H 0.757 -3.216 1.862; H -0.463 -2.530 2.914; H -0.485 -5.016 3.045; H -2.009 -4.428 2.365; H -0.783 -5.116 1.304; H -2.567 -1.228 1.770; H -3.175 -0.501 -0.735; H -1.429 -1.699 -2.384; C 0.564 2.352 1.233; C 0.675 1.366 2.229; C 1.916 1.020 2.991; C 2.120 -0.473 3.201; C -0.624 0.835 2.436; C -1.516 1.492 1.570; C -0.776 2.418 0.806; H 1.383 2.940 0.849; H 2.780 1.441 2.469; H 1.888 1.515 3.968; H 2.197 -1.001 2.246; H 1.290 -0.914 3.754; H 3.036 -0.675 3.759; H -0.888 0.077 3.158; H -2.579 1.316 1.498; H -1.173 3.088 0.057"}}, {"species": "H2O", "name": "water", "formula": "H2O", "smiles": "O", "spin": "singlet"}, {"species": "Y(EtCp)2(OH)", "name": "bis(ethylcyclopentadienyl)(hydroxo)yttrium", "formula": "C14H19OY", "spin": "singlet", "starts_relaxed": {"by the learned potential": 56, "by DFT, until clearly higher": 2}, "in_PBE0-D3(BJ)": {"bonds_to_the_centre": [{"ligand": "EtCp", "count": 2, "binds": "by 5 of its 5 possible donor atoms", "distances_Å": {"Y–C": [2.638, 2.638, 2.642, 2.645, 2.648]}, "sum_of_those_bonds'_orders": 0.97, "ligand's_intrinsic_charge_e": -0.41}, {"ligand": "OH", "count": 1, "distances_Å": {"Y–O": 2.029}, "bond_order": 0.94, "relaxed_force_constant_N_per_m": 277, "ligand's_intrinsic_charge_e": -0.45}], "angles_degrees": {"EtCp–Y–EtCp": [130], "EtCp–Y–O": [115]}, "centre's_charge_e": {"intrinsic": 1.27, "Bader": 2.05}, "dipole_moment_D": 0.52, "highest_filled_level_eV": -6.07, "orbital_gap_eV": 5.49, "zero_point_energy_kJ_per_mol": 766.6, "entropy_at_298_K_J_per_mol_K": 565, "strongest_harmonic_infrared_bands_[cm⁻¹,km/mol]": [[378, 104], [578, 128], [789, 206], [3109, 141], [4018, 106]], "atoms_Å": "Y 0.000 0.000 0.000; C 2.482 0.323 -0.854; C 2.590 -0.002 0.519; C 2.987 0.931 1.622; C 1.809 1.755 2.134; C 2.171 -1.341 0.668; C 1.798 -1.836 -0.598; C 1.995 -0.806 -1.542; H 2.743 1.273 -1.298; H 3.776 1.601 1.271; H 3.412 0.355 2.447; H 1.018 1.108 2.529; H 1.389 2.376 1.334; H 2.098 2.432 2.941; H 2.115 -1.881 1.602; H 1.449 -2.837 -0.809; H 1.832 -0.878 -2.608; C -0.744 1.226 -2.222; C -1.913 0.607 -1.719; C -2.604 -0.588 -2.302; C -1.973 -1.900 -1.845; C -2.255 1.267 -0.520; C -1.302 2.277 -0.279; C -0.368 2.256 -1.337; H -0.237 0.961 -3.139; H -3.658 -0.572 -2.013; H -2.578 -0.531 -3.393; H -2.480 -2.771 -2.267; H -0.925 -1.961 -2.159; H -2.021 -2.001 -0.755; H -3.088 1.015 0.119; H -1.306 2.965 0.555; H 0.467 2.928 -1.463; O -0.914 -0.815 1.618; H -1.342 -1.196 2.375"}}, {"species": "EtCpH", "name": "1-ethylcyclopentadiene", "formula": "C7H10", "smiles": "CCC1=CC=CC1", "spin": "singlet"}], "run_times": ["search over shapes, conformers and spins, with the learned potential OrbMol-v2, 4 runs (3 to 49 atoms): 13 to 713 s each on 4 vCPUs (AMD EPYC).", "PBE0-D3(BJ) relaxations and vibrations, in the DFT code (49 atoms): 540 s on 32 vCPUs (AMD EPYC).", "single points in four functionals, with PBE0's charges and bond orders, in the DFT code, 2 runs (49 to 52 atoms): 362 to 408 s each on 32 vCPUs (AMD EPYC).", "PBE0-D3(BJ) relaxations and vibrations, in the DFT code (3 atoms): 7 s on 4 vCPUs (AMD EPYC).", "single points in four functionals, with PBE0's charges and bond orders, in the DFT code (3 atoms): 13 s on 4 vCPUs (AMD EPYC).", "PBE0-D3(BJ) relaxations and vibrations, in the DFT code (35 atoms): 958 s on 16 vCPUs (AMD EPYC).", "single points in four functionals, with PBE0's charges and bond orders, in the DFT code (35 atoms): 424 s on 16 vCPUs (AMD EPYC).", "PBE0-D3(BJ) relaxations and vibrations, in the DFT code (17 atoms): 26 s on 8 vCPUs (AMD EPYC).", "single points in four functionals, with PBE0's charges and bond orders, in the DFT code (17 atoms): 40 s on 8 vCPUs (AMD EPYC).", "PBE0 single points without and with spin–orbit coupling, in the DFT code, 3 runs (35 to 52 atoms): 32 to 65 s each on 16 vCPUs (AMD EPYC).", "PBE0 single points without and with spin–orbit coupling, in the DFT code, 2 runs (3 to 17 atoms): 3 to 6 s each on 4 vCPUs (AMD EPYC).", "search for the saddle point, with the learned potential OrbMol-v2 (52 atoms): 3,842 s on 4 vCPUs (AMD EPYC).", "PBE0-D3(BJ) saddle search and vibrations, in the DFT code (52 atoms): 539 s on 32 vCPUs (AMD EPYC)."]}